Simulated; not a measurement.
{"formula": "Sm3Ru2Ge4", "space_group": "C2/m", "property": "orbital make-up of the electronic states", "method": {"name": "r²SCAN, with Löwdin's projections of the states", "program": "our DFT code", "known_error": "In our tests on 61 crystals, our DFT code and VASP agreed within 0.05 eV on a centre and 1 point on a share nine times in ten, but another choice of orbitals often changes a share by 10 to 60% of itself, and typically moves a centre by 0.1 eV, or by 0.3 for an early metal's d and 0.7 for a metal's p."}, "notes": ["Our DFT code projects the states on free atoms' orbitals, made orthogonal by Löwdin's method, and our own script averages over energy, so counts and shares are approximate.", "A shell's centre is the mean energy of the middle 80% of its filled states, over all its element's atoms, and its marks are the means around their 10% and 90% points. Its count includes its share of the bonds, so a formally empty shell has one too.", "Energies are from the Fermi level, and states are counted down to −12 eV, or −17 for Sm 5d, Ge 4s and Ge 4p. A shell may have gaps between its marks, so its centre is a mean and needn't be a level. Weight in a distant band can pull a mark far out, and the centre too.", "Densities of states are of both spins, and are converged to about 5%, except beside narrow peaks and in dips. Those at the Fermi level are averaged over about 0.1 eV, so beside a steep edge they take in its tail.", "The rest of the states lies in shells that aren't named, such as most elements' outer s, or in no orbital, as between the atoms. Most metals' empty p shells aren't projected on, so their neighbours' counts and shares take in part of that weight.", "The d shell of Sm is wide enough to take in part of the neighbours' states, so its weight in the filled states and at the Fermi level can be too high.", "The remaining notes are on the crystal's structure and ground state.", "Sm is calculated as trivalent, with its 4f electrons held in the core, so their moment and levels are left out. Its PAW file is pslibrary's, regenerated with an added f projector that was set by agreement with VASP."], "structure": {"cell": {"a": 10.961, "b": 4.334, "c": 8.266, "beta": 109.23}, "sites": [["Sm", "2a", 0, 0, 0], ["Sm", "4i", 0.38, 0, 0.3033], ["Ru", "4i", 0.3144, 0, 0.6389], ["Ge", "4i", 0.1003, 0, 0.4028], ["Ge", "4i", 0.2876, 0, 0.9195]], "relaxed_in": "r²SCAN", "starting_structure": "a calculated one from the Materials Project"}, "values": {"filled_shells": {"Sm 5d": {"electrons_per_atom": 2.2, "centre_eV": -2.42, "lower_mark_eV": -7.5, "upper_mark_eV": -0.4}, "Ru 4d": {"electrons_per_atom": 7.4, "centre_eV": -2.35, "lower_mark_eV": -4.4, "upper_mark_eV": -0.8}, "Ge 4s": {"electrons_per_atom": 1.4, "centre_eV": -8.84, "lower_mark_eV": -10.1, "upper_mark_eV": -5.1}, "Ge 4p": {"electrons_per_atom": 2.8, "centre_eV": -2.91, "lower_mark_eV": -5.0, "upper_mark_eV": -0.9}}, "states_at_the_fermi_level_per_eV_per_atom": 0.43, "mean_states_per_eV_per_atom_in_ranges_from_the_fermi_level": {"−1.5 to 0 eV": 0.71, "−0.3 to 0 eV": 0.5, "0 to 0.3 eV": 0.46, "0 to 1.5 eV": 0.5}, "shares_at_the_fermi_level_percent": {"Sm 5d": 37, "Ru 4d": 33, "Ge 4p": 22, "Ge 4s": 3, "the rest": 5}, "states_at_the_fermi_level_per_eV_per_atom_of_its_element": {"Sm 5d": 0.47, "Ru 4d": 0.63, "Ge 4s": 0.029, "Ge 4p": 0.21}}, "ground_state": {"method": "r²SCAN", "program": "our DFT code", "energy_above_hull_meV_per_atom": 19, "magnetic_order_without_4f_moments": "none"}, "notes_on_the_results": {"notes": ["Within 1.5 eV of the Fermi level the density of states, per eV and atom and averaged over about 0.1 eV, is highest (1.02) at −1.00 eV. Within 1.5 eV of the Fermi level it is lowest (0.37) at +0.65 eV."]}, "run_times": {"this_property": ["Our DFT code, r²SCAN single point with density of states (9 atoms, 405 k-points, 2,601-point k-mesh for the density of states): 50 s on 16 vCPUs (AMD EPYC)."]}}